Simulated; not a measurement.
{"formula": "Au2SnTe", "space_group": "P2_1/m", "property": "electric field gradients and quadrupole couplings", "method": {"name": "r²SCAN+rVV10", "program": "dft", "known_error": "These runs use's own PAW data, which differ from the ground state's."}, "notes": ["The gradients are for atoms at rest. Vzz is the tensor's principal value of largest size. A coupling is the size of eQVzz/h, for the isotope's tabulated quadrupole moment Q (Stone, IAEA, INDC(NDS)-0833, 2021).", "Spin–orbit coupling is left out, which can move the gradients at and beside Au, Sn and Te. In our tests it moved some heavy elements' by next to nothing, and Bi's in Bi₂Se₃ by over half."], "caution": "Some of these results are doubtful; see the notes after them.", "structure": {"cell": {"a": 4.668, "b": 7.002, "c": 6.074, "beta": 106.69}, "sites": [["Au", "4f", 0.2347, 0.0525, 0.2286], ["Sn", "2e", 0.5183, 0.25, 0.9494], ["Te", "2e", 0.9698, 0.25, 0.563]], "relaxed_in": "r²SCAN+rVV10", "starting_structure": "a calculated one from the Alexandria database"}, "values": {"sites": {"Au": {"Vzz_1e21_V_per_m2": 19.9, "asymmetry": 0.66, "Vzz_axis": "at 86° to its shortest bond (to Au)", "isotope": "197Au", "quadrupole_coupling_size_MHz": 263, "highest_NQR_line_MHz": 141}, "Sn": {"Vzz_1e21_V_per_m2": 17.5, "asymmetry": 0.56}, "Te": {"Vzz_1e21_V_per_m2": -21.0, "asymmetry": 0.23}}}, "ground_state": {"method": "r²SCAN+rVV10", "program": "dft", "energy_above_hull_meV_per_atom": 105, "magnetic_order": "none"}, "notes_on_the_results": {"notes": ["By Löwdin's projections in the DFT code, Au's d orbitals hold 9.70 electrons, and dxy + dx²−y² − (dxz + dyz)/2 − dz² is −0.14, with z along the axis of Vzz. These counts move charge from anions to cations, so they compare only between sites with like neighbours, and to about 0.03 electron. A positive imbalance makes Vzz more positive, but uneven p orbitals, which aren't counted, often outweigh it.", "The gradient at Au is less sure than the known error says. Those of linear gold(I) were 11 to 38% too small, and those of square-planar gold(III) up to 1.9 mm/s off, most of all where the measured one is near zero.", "At Sn and Te, a coarser mesh of k-points may change the gradient by up to a quarter, or by 0.04 × 10²¹ V/m² where it is small."]}, "run_times": {"this_property": ["r²SCAN+rVV10 single point with electric field gradients (8 atoms, 2,016 k-points): 40 s on 16 vCPUs (Intel Xeon).", "r²SCAN+rVV10 single point with electric field gradients on a coarser k-mesh as a check (8 atoms, 960 k-points): 2.5 min on 4 vCPUs (Intel Xeon).", "r²SCAN+rVV10 single point (8 atoms, 480 k-points): 17 s on 16 vCPUs (AMD EPYC).", "Together these used 25 vCPU-minutes."]}}